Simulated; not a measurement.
{"formula": "Li4Sr3Ge2N6", "space_group": "C2/m", "property": "effective masses", "method": {"name": "r²SCAN without spin–orbit coupling or phonons, as the bare bands' conductivity masses, averaged over each edge's carriers at 300 K", "program": "The DFT code and BoltzTraP2 26.3.1", "known_error": "In our tests against HSE06 with spin–orbit coupling, r²SCAN's mean masses were 8% off for the electrons of 12 semiconductors and 13% off for the holes of nine, which were mostly too light."}, "notes": ["A carrier's mass is the harmonic mean over directions.", "The distance to the next band is the least at one k-point, among the states within 0.1 eV of the edge.", "Coordinates of k are in the reciprocal axes of the conventional cell.", "The remaining notes are on the crystal's structure and ground state.", "The gap in r²SCAN is typically 20 to 30% too narrow, by our tests."], "values": {"electron_mass_mₑ": 0.38, "electron_masses_by_direction_mₑ": {"at 17° from a": 0.32, "along b": 0.39, "at 17° from the normal to the ab plane": 0.44}, "electron_density_of_states_mass_mₑ": 0.37, "effective_density_of_conduction_states_at_300_K_per_cm3": 5.7e+18, "conduction_bottom_at": "Γ", "distance_to_the_next_conduction_band_eV": 1.04, "hole_mass_mₑ": 1.1, "hole_masses_by_direction_mₑ": {"along b": 0.62, "at 35° from a": 0.9, "at 35° from the normal to the ab plane": 12}, "hole_density_of_states_mass_mₑ": 2.8, "effective_density_of_valence_states_at_300_K_per_cm3": 1.2e+20, "valence_top_at": "near k = (0.21, 1, 0.38)", "distance_to_the_next_valence_band_eV": 0.1}, "structure": {"cell": {"a": 6.142, "b": 9.992, "c": 6.307, "beta": 91.37}, "sites": [["Li", "8j", 0.1371, 0.3206, 0.8811], ["Sr", "2a", 0, 0, 0], ["Sr", "4h", 0, 0.1901, 0.5], ["Ge", "4i", 0.3881, 0, 0.6792], ["N", "4i", 0.3013, 0, 0.3695], ["N", "8j", 0.2038, 0.3441, 0.1982]], "relaxed_in": "r²SCAN", "starting_structure": "a measured one from the Crystallography Open Database"}, "ground_state": {"method": "r²SCAN", "program": "dft", "energy_above_hull_meV_per_atom": 0, "magnetic_order": "none"}, "run_times": {"this_property": ["r²SCAN single point with band energies, 5 runs (15 atoms, 48 k-points): from 8 s (bands at 86 k-points) to 22 s (bands at 320 k-points) on 16 vCPUs, summing to 69 s.", "r²SCAN single point with band energies (15 atoms, 48 k-points, bands at 1 k-point): 8 s on 4 vCPUs (Intel Xeon).", "BoltzTraP2, band interpolation and Boltzmann transport (15 atoms, 5 bands, 594 irreducible k-points): 9 s on 4 vCPUs (AMD EPYC).", "Together these used 20 vCPU-minutes."]}}